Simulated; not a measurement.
{"formula": "Rb2SeCl6", "space_group": "Fm-3m", "property": "quasiparticle band gap", "method": {"name": "G₀W₀ from r²SCAN, without phonons or spin–orbit coupling, but for the values that name the coupling", "program": "dft", "known_error": "In our tests on 44 semiconductors without heavy atoms, none an oxide, G₀W₀ from r²SCAN missed the measured band gap by 0.15 eV on average, and was more often too wide."}, "notes": ["For the gap with spin–orbit coupling, each band edge is moved as the coupling moves it in r²SCAN.", "Excitons absorb light below this gap: by some tens of meV in a covalent semiconductor, by up to several tenths of an eV in an oxide, and by 1 to 4 eV where molecular ions or separate groups, such as NO₂⁻ or VO₄³⁻, hold them.", "The DFT code gives the quasiparticle levels, and our own scripts extrapolate them in plane waves and k-points and interpolate them onto a denser mesh of k-points."], "values": {"band_gap_eV": 4.2, "gap_type": "indirect", "valence_top_at": "W", "conduction_bottom_at": "L", "least_direct_gap_eV": 4.47, "least_direct_gap_at": "L", "numerical_error_eV": 0.07, "quasiparticle_weight_at_valence_top": 0.77, "quasiparticle_weight_at_conduction_bottom": 0.79, "gap_between_the_same_states_in_r²SCAN_eV": 2.56, "gap_between_the_same_states_with_bare_exchange_eV": 8.4, "band_gap_with_spin_orbit_eV": 4.18, "least_direct_gap_with_spin_orbit_eV": 4.45}, "structure": {"cell": {"a": 9.92}, "sites": [["Rb", "8c", 0.25, 0.25, 0.25], ["Se", "4a", 0, 0, 0], ["Cl", "24e", 0.2432, 0, 0]], "relaxed_in": "r²SCAN+rVV10", "starting_structure": "a measured one from the Crystallography Open Database"}, "ground_state": {"method": "r²SCAN+rVV10", "program": "dft", "energy_above_hull_meV_per_atom": 0, "band_gap_eV": 2.55, "magnetic_order": "none"}, "notes_on_the_results": {"notes": ["G₀W₀ starts from r²SCAN without rVV10, whose gap on this structure is 2.56 eV.", "On 27 k-points, with the screening and the empty bands cut off at 100 eV, G₀W₀'s gap is an unconverged 4.09 eV. Extrapolating the mesh, from 8 and 27 points, changes that by +0.02 eV. Extrapolating the basis, by runs with harder PAW files and cutoffs of up to 260 eV on a coarser mesh, and by a remainder that is fitted to higher cutoffs in small cells, changes it by +0.08 eV. An edge lies between the mesh's points, where the correction is interpolated. The numerical error is about ±0.07 eV, mostly from the basis.", "Spin–orbit coupling changes r²SCAN's gap by under 0.02 eV."]}, "run_times": {"this_property": ["G₀W₀@r²SCAN quasiparticle energies with their ground state, 5 runs (9 atoms): from 13 s (2×2×2 k-mesh, 592 bands, 100 eV screening cutoff) to 29 s (4 k-points, 1,212 bands, 165 eV screening cutoff) on 4 vCPUs (Intel Xeon), summing to 1.7 min.", "G₀W₀@r²SCAN quasiparticle energies with their ground state (9 atoms, 4 k-points, 2,361 bands, 260 eV screening cutoff): 30 s on 16 vCPUs (Intel Xeon).", "r²SCAN+rVV10 single point with band energies (9 atoms, 4×4×4 k-mesh, bands at 3 k-points): 8 s on 4 vCPUs (Intel Xeon).", "r²SCAN single point, 2 runs (9 atoms): 5 s (4×4×4 k-mesh) and 7 s (6×6×6 k-mesh) on 4 vCPUs (AMD EPYC).", "r²SCAN single point with band energies, 2 runs (9 atoms, 4×4×4 k-mesh): 8 s (bands at 21 k-points) and 8 s (bands at 13 k-points) on 4 vCPUs (AMD EPYC).", "r²SCAN+SOC single point with band energies (9 atoms, 4×4×4 k-mesh, with a search for the band edges over many further k-points): 9 s on 16 vCPUs (Intel Xeon).", "Together these used 20 vCPU-minutes."]}}